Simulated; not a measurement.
{"subject": "Diffusion of one P adatom on monolayer h-BN", "series": ["Adatoms on monolayer h-BN, in which the adatom changes", "P adatoms on free-standing monolayers, in which the monolayer changes"], "substrate": "The cell has B₂₅N₂₅ and one adatom, in 12.50 × 12.50 Å at 60°, and is 15.5 Å high. The sheet is free-standing, with no atom held, and its unstrained r²SCAN+rVV10 lattice constant is 2.499 Å. The clean slab was relaxed in each semilocal method, also from one random shake, which found nothing lower by over 0.02 eV.", "method": {"r²SCAN+rVV10": "Plane-wave PAW in the DFT code, with a cutoff of 510 eV (the middle of a smooth one), 2 × 2 k-points centred on Γ, Gaussian smearing of 0.01 eV extrapolated to zero, and a dipole correction. Spin is collinear, with a free moment. Each site and saddle is converged to 0.03 eV/Å on DFT's own forces, and each saddle's DFT curvature along its path is negative or nearly zero, unless a doubt says otherwise. Forces had an SCF tolerance of 1e-6 eV an atom, which is looser than the default. Each energy had the default, and the program's search for lower electronic states.", "rev-vdW-DF2": "Converged in the same way at its own lattice constant (+0.4%), with a cutoff of 510 eV. r²SCAN+rVV10's points didn't give its barriers, so it had a search of its own, from those paths.", "PBEsol": "Converged in the same way at its own lattice constant (+0.2%), with a cutoff of 510 eV. r²SCAN+rVV10's points didn't give its barriers, so it had a search of its own, from those paths.", "HSE06+D3(BJ)": "Single points on r²SCAN+rVV10's structures, at 510 eV, with the search for lower electronic states. D3 has its published weights, under which its coefficients can jump along a path, so the barriers are HSE06's without it. Only each route's highest saddle was repeated.", "search": "The learned potential PET-MAD-S v1.6.0 and then PET-OMat-S v1.0.0, corrected to this case's 127 r²SCAN+rVV10 points, proposed the structures. From 6 unlike places it found 4 sites and traced 3 paths between sites. Exchange with the surface's atoms isn't covered. Every energy here is DFT's, but which sites a saddle joins, and the stability of each point in other directions, rest on that corrected potential.", "left_out": "The energies have no zero-point or thermal part, and no spin–orbit coupling. The cell is neutral, and the surface has no defects but those named."}, "known_errors": ["Against 87 measured barriers on flat faces, mostly of metals, r²SCAN+rVV10's median error is 26% (0.08 eV), more often too high than too low, which misses our mark of 20%. Between cases that share an adatom or a substrate and differ by over 0.1 eV, it has the right order in 169 of 186 pairs, with a mean error of 47% of the mean difference. The measurements have errors too, and those of different laboratories sometimes differ severalfold. Only 9 of them aren't on metals (Ge(001), Si(001), TiO2(110), graphene), and there the median error is 31% (0.09 eV), or 26% in PBEsol.", "Against 26 measured adsorption energies of metal atoms, nearly all on metals, r²SCAN+rVV10's median error is 26% (0.53 eV; always guessing the measured median gives 15%), and it binds too strongly in 21. That misses our mark of 10%.", "A harder search from other starts, begun on another potential, was made for 10 random cases of this sort. It changed 1 of 8 barriers by over 0.03 eV (+0.03 eV), and 1 more had a value in only one of the searches. Rearranged structures are only met by chance, and it met one over 0.1 eV below the usual search's lowest in none of those cases. In one its lowest site was 0.4 eV (15%) higher.", "In 5 random cases on sheets, a wider cell changed barriers by a mean of 0.01 eV (2% of their mean size) and at most 0.02 eV, and adsorption energies by a mean of 0.03 eV (1% of their mean size) and at most 0.08 eV. In 1 case the larger cell gave no barrier."], "meanings": "An adsorption energy is from the clean slab and the free atom, and is negative where the atom binds. A barrier for hopping is the highest saddle on the lowest route that was found from the adatom's lowest site to a copy of it, less that site's energy. A structure counts as rearranged, and not as a site, if an atom of the slab has left its place, or if the adatom lies over 2 Å below where it would touch the slab from above (by covalent radii).", "doubts": ["Some of these results are doubtful; see the notes after them."], "energies_eV": {"barrier for hopping, in the easiest direction": {"r²SCAN+rVV10": 0.004, "rev-vdW-DF2": 0.002, "PBEsol": 0.192, "HSE06": 0.003}, "adsorption energy": {"r²SCAN+rVV10": -0.134, "rev-vdW-DF2": -0.154, "PBEsol": -0.231, "HSE06+D3(BJ)": -0.171}}, "agreement_between_methods": ["The barrier for hopping spans 0.190 eV among these 4 methods, or 378% of their mean size.", "The adsorption energy spans 0.097 eV among these 4 methods, or 56% of their mean size.", "They agree on the sign of each energy that more than one of them gives."], "rates_per_second": {"about": "At 25, 100, 250 and 400 °C, for crossing one copy of that saddle from the site that its barrier counts from, by transition-state theory with no tunnelling or recrossing. The prefactors haven't been checked against measurements, and an error of 0.1 eV in a barrier changes a rate 49-fold at 25 °C and 5.6-fold at 400 °C.", "hopping, in the easiest direction": {"prefactor": "6.2e12, 7.8e12, 1.1e13, 1.4e13 (assumed to be kT/h, so these rates may be tenfold off or more)", "note": "The barrier is under 3 kT from 25 °C in r²SCAN+rVV10, rev-vdW-DF2 and HSE06. The motion is then no longer by separate hops, and the rate is only a scale.", "r²SCAN+rVV10": "5.3e12, 6.9e12, 1.0e13, 1.3e13", "rev-vdW-DF2": "5.7e12, 7.3e12, 1.0e13, 1.4e13", "PBEsol": "3.5e9, 2.0e10, 1.5e11, 5.1e11", "HSE06": "5.5e12, 7.1e12, 1.0e13, 1.3e13", "fastest_over_slowest": "1.6e3, 3.7e2, 68, 26"}}, "routes_in_r²SCAN+rVV10": {"barrier for hopping, in the easiest direction": "Routes of this height span the whole plane. On the corrected potential one of them has 5 moves, of 0.4, 0.6, 0.6, 0.6 and 0.5 Å, and advances by (-2.5, 0.0) Å."}, "sites_and_saddles_in_r²SCAN+rVV10": {"lowest site": {"place": "0.7 Å from a hexagon's centre", "nearest_neighbours_A": "1 B at 3.47, 1 N at 3.60, 1 N at 3.61, 1 B at 3.84, 1 B at 3.85", "height_over_the_clean_slab's_outermost_atom_A": 3.36, "most_displaced_atom_of_the_slab": "N, by 0.02 Å", "adatom's_Bader_charge_e": 0.01, "adatom's_Hirshfeld_moment_muB": 2.88, "cell's_moment_muB": 3.0, "highest_filled_and_lowest_empty_level_at_the_sampled_k_points_from_the_vacuum_eV": {"r²SCAN+rVV10": [-6.26, -3.31], "HSE06+D3(BJ)": [-6.8, -3.05]}, "atoms_around_the_adatom_A": "P 0.00 0.00 0.00; B -0.02 -0.79 -3.38; N 1.23 -0.06 -3.38; N -1.27 -0.06 -3.38; B 1.23 1.38 -3.37; B -1.27 1.38 -3.37; N -0.02 2.10 -3.37; N -0.02 -2.23 -3.37"}, "saddle of the hop": {"energy_over_the_lowest_site_eV": 0.004, "place": "the site above N", "nearest_neighbours_A": "1 N at 3.42, 1 B at 3.63, 1 B at 3.70, 1 B at 3.75", "height_over_the_clean_slab's_outermost_atom_A": 3.38, "most_displaced_atom_of_the_slab": "N, by 0.04 Å", "adatom's_Bader_charge_e": 0.01, "adatom's_Hirshfeld_moment_muB": 2.88, "cell's_moment_muB": 3.0, "highest_filled_and_lowest_empty_level_at_the_sampled_k_points_from_the_vacuum_eV": {"r²SCAN+rVV10": [-6.25, -3.31], "HSE06+D3(BJ)": [-6.77, -3.06]}, "adatom's_rough_share_of_the_motion_along_the_path": 0.89, "atoms_around_the_adatom_A": "P 0.00 0.00 0.00; N 0.10 0.14 -3.42; B -1.15 -0.58 -3.40; B 1.35 -0.58 -3.40; B 0.10 1.58 -3.40; N -1.15 -2.03 -3.39; N -2.40 0.14 -3.39; N 1.35 -2.03 -3.39"}}, "in_the_other_searches": {"rev-vdW-DF2": {"lowest site": {"place": "0.2 Å from the site above B", "nearest_neighbours_A": "1 B at 3.34, 1 N at 3.59, 1 N at 3.60, 1 N at 3.73", "size_of_the_adatom's_moment_muB": 2.86}, "saddle of the easiest hop": {"place": "0.6 Å from a hexagon's centre", "nearest_neighbours_A": "1 N at 3.50, 1 B at 3.56, 1 B at 3.66, 1 N at 3.79, 1 N at 3.88, 1 B at 3.95, 1 B at 4.08", "size_of_the_adatom's_moment_muB": 2.87}}, "PBEsol": {"lowest site": {"place": "0.3 Å from the site above N", "nearest_neighbours_A": "1 N at 1.92, 1 B at 2.06", "size_of_the_adatom's_moment_muB": 0.78}, "saddle of the easiest hop": {"place": "the site above N", "nearest_neighbours_A": "1 N at 3.32, 1 B at 3.59, 2 B at 3.62", "size_of_the_adatom's_moment_muB": 2.85}}}, "clean_surface": {"band_edges_on_a_Γ_centred_3x3_mesh_from_the_vacuum_eV": {"r²SCAN+rVV10": [-6.04, -0.84], "HSE06+D3(BJ)": [-6.57, -0.9]}, "the_same_at_the_k_points_of_the_adatom's_runs,_which_can_miss_the_edges": {"r²SCAN+rVV10": [-6.23, -0.84], "HSE06+D3(BJ)": [-6.77, -0.9]}}, "free_atom": {"moment_muB": {"r²SCAN+rVV10": 3.0, "rev-vdW-DF2": 3.0, "PBEsol": 3.0, "HSE06+D3(BJ)": 3.0}}, "notes_on_the_results": {"doubts": ["The search in rev-vdW-DF2 and PBEsol ended with a site or path that DFT hadn't converged and that might change a barrier.", "At the saddle of the hop the curvature along the estimated path is +0.38 eV/Å² in r²SCAN+rVV10 and +0.38 eV/Å² in PBEsol, so it may be a shallow dip beside a slightly higher saddle.", "In PBEsol the spin differs between a site and its saddle. The barrier assumes that it changes freely, and a crossing of the two states elsewhere on the path could lie higher.", "The methods give the adatom unlike spins at its lowest site, with 2.9 μB in r²SCAN+rVV10, 2.9 μB in rev-vdW-DF2, 0.8 μB in PBEsol and 2.9 μB in HSE06+D3(BJ)."]}, "run_times": ["r²SCAN+rVV10 scan of a sheet's lattice constant in the DFT code (2 atoms): 7 s on 8 vCPUs (AMD EPYC).", "r²SCAN+rVV10 relaxation of a clean slab (50 atoms): 38 s on 16 vCPUs (AMD EPYC).", "search for sites and paths on the learned potential PET-MAD-S v1.6.0 (51 atoms): 72 s on 8 vCPUs (Intel Xeon).", "r²SCAN+rVV10 single points that steer the search in the DFT code, 9 runs (51 atoms): 12 to 19 s each on one H100.", "search for sites and paths on the learned potential PET-OMat-S v1.0.0, corrected to the DFT points so far, 24 runs (51 atoms): 82 to 702 s each on 8 vCPUs (AMD EPYC, Intel Xeon).", "r²SCAN+rVV10 points that settle a minimum, and its search for lower states, in the DFT code, 6 runs (51 atoms): 21 to 53 s each on one H100.", "r²SCAN+rVV10 points that settle a saddle, and its search for lower states, in the DFT code, 9 runs (51 atoms): 39 to 202 s each on one H100.", "r²SCAN+rVV10 single point of a clean slab, with the search for lower states, in the DFT code (50 atoms): 35 s on 16 vCPUs (AMD EPYC).", "r²SCAN+rVV10 states of a free atom in the DFT code (1 atoms): 63 s on 8 vCPUs (AMD EPYC).", "r²SCAN+rVV10 single point of a clean slab, for its band edges, in the DFT code (50 atoms): 6 s on one H200.", "r²SCAN+rVV10 single points for the adatom's vibrations in the DFT code, 2 runs (51 atoms): 21 s each on one H100.", "rev-vdW-DF2 scan of a sheet's lattice constant in the DFT code (2 atoms): 8 s on 8 vCPUs (AMD EPYC).", "rev-vdW-DF2 relaxation of a clean slab, 2 runs (50 atoms): 7 to 60 s each on 16 vCPUs (AMD EPYC).", "rev-vdW-DF2 single point of a clean slab, with the search for lower states, in the DFT code (50 atoms): 23 s on 16 vCPUs (AMD EPYC).", "rev-vdW-DF2 states of a free atom in the DFT code (1 atoms): 55 s on 8 vCPUs (AMD EPYC 9755).", "rev-vdW-DF2 points that settle a saddle, and its search for lower states, in the DFT code, 8 runs (51 atoms): 27 to 63 s each on one H100.", "rev-vdW-DF2 points that settle a minimum, and its search for lower states, in the DFT code, 6 runs (51 atoms): 26 to 51 s each on one H100.", "rev-vdW-DF2 single points that steer the search in the DFT code, 3 runs (51 atoms): 10 to 16 s each on one H100.", "PBEsol scan of a sheet's lattice constant in the DFT code (2 atoms): 7 s on 8 vCPUs (AMD EPYC).", "PBEsol relaxation of a clean slab, 2 runs (50 atoms): 7 to 28 s each on 16 vCPUs (AMD EPYC).", "PBEsol single point of a clean slab, with the search for lower states, in the DFT code (50 atoms): 20 s on 16 vCPUs (AMD EPYC).", "PBEsol states of a free atom in the DFT code (1 atoms): 15 s on 8 vCPUs (AMD EPYC).", "PBEsol points that settle a saddle, and its search for lower states, in the DFT code, 7 runs (51 atoms): 36 to 86 s each on one H100.", "PBEsol points that settle a minimum, and its search for lower states, in the DFT code, 6 runs (51 atoms): 21 to 81 s each on one H100.", "PBEsol single points that steer the search in the DFT code, 4 runs (51 atoms): 12 to 19 s each on one H100.", "HSE06+D3(BJ) single point of a clean slab, with the search for lower states, in the DFT code (50 atoms): 27 s on one H200.", "HSE06+D3(BJ) states of a free atom in the DFT code (1 atoms): 77 s on 8 vCPUs (Intel Xeon).", "HSE06+D3(BJ) single point of a clean slab, for its band edges, in the DFT code (50 atoms): 14 s on one H200.", "HSE06+D3(BJ) single points, with the search for lower states, in the DFT code (51 atoms): 28 s on one H100."]}